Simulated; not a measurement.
{"formula": "MgHf4Zr5", "space_group": "P4/mmm", "property": "electric field gradients and quadrupole couplings", "method": {"name": "r²SCAN", "program": "dft", "known_error": "In our tests on 74 crystals, 83 quadrupole couplings of various elements lay typically 10% from the measured ones, and within 25% four times in five, though small ones can be far off."}, "notes": ["The gradients are for atoms at rest. Vzz is the tensor's principal value of largest size. A coupling is the size of eQVzz/h, for the isotope's tabulated quadrupole moment Q (Stone, IAEA, INDC(NDS)-0833, 2021). A site's number counts its element's sites in the structure's order.", "Spin–orbit coupling is left out, which can move the gradients at and beside Hf. In our tests it moved some heavy elements' by next to nothing, and Bi's in Bi₂Se₃ by over half."], "structure": {"cell": {"a": 3.172, "c": 22.815}, "sites": [["Mg", "1a", 0, 0, 0], ["Hf", "2g", 0, 0, 0.2015], ["Hf", "2g", 0, 0, 0.401], ["Zr", "1d", 0.5, 0.5, 0.5], ["Zr", "2h", 0.5, 0.5, 0.1059], ["Zr", "2h", 0.5, 0.5, 0.3016]], "relaxed_in": "r²SCAN", "starting_structure": "a calculated one from the Alexandria database"}, "values": {"sites": {"Mg": {"Vzz_1e21_V_per_m2": -1.06, "asymmetry": 0.0, "Vzz_axis": "along c", "isotope": "25Mg", "quadrupole_coupling_size_MHz": 5.12, "highest_NQR_line_MHz": 1.54}, "Hf1": {"Vzz_1e21_V_per_m2": 0.91, "asymmetry": 0.0, "isotope": "177Hf", "quadrupole_coupling_size_MHz": 74.3, "highest_NQR_line_MHz": 15.9}, "Hf2": {"Vzz_1e21_V_per_m2": 3.81, "asymmetry": 0.0, "isotope": "177Hf", "quadrupole_coupling_size_MHz": 311, "highest_NQR_line_MHz": 66.5}, "Zr1": {"Vzz_1e21_V_per_m2": -1.52, "asymmetry": 0.0, "isotope": "91Zr", "quadrupole_coupling_size_MHz": 6.45, "highest_NQR_line_MHz": 1.93}, "Zr2": {"Vzz_1e21_V_per_m2": 0.94, "asymmetry": 0.0, "isotope": "91Zr", "quadrupole_coupling_size_MHz": 4.02, "highest_NQR_line_MHz": 1.21}, "Zr3": {"Vzz_1e21_V_per_m2": -2.2, "asymmetry": 0.0, "isotope": "91Zr", "quadrupole_coupling_size_MHz": 9.35, "highest_NQR_line_MHz": 2.8}}}, "ground_state": {"method": "r²SCAN", "program": "dft", "energy_above_hull_meV_per_atom": 73, "magnetic_order": "none"}, "notes_on_the_results": {"notes": ["At Hf1, Hf2, Zr1, Zr2 and Zr3, a coarser mesh of k-points may change the gradient by up to a quarter, or by 0.04 × 10²¹ V/m² where it is small."]}, "run_times": {"this_property": ["r²SCAN single point with electric field gradients (10 atoms, 1,764 k-points): 25 s on 16 vCPUs (AMD EPYC).", "r²SCAN single point with electric field gradients (10 atoms, 784 k-points): 79 s on 4 vCPUs (Intel Xeon).", "Together these used 12 vCPU-minutes."]}}